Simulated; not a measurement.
{"formula": "Ba3MnSn2O9", "space_group": "P-3m1", "property": "lattice thermal conductivity", "of": {"temperature_K": 300}, "method": {"name": "the phonons' Boltzmann equation with three-phonon, four-phonon and isotope scattering but none by spins, and wave-like tunnelling between branches, on forces from r²SCAN+U", "program": "The DFT code, phono3py 4.13 and FourPhonon 1.3, with our own scripts for the force constants", "known_error": "In our test of r²SCAN near 300 K on 44 crystals that are bonded in three dimensions, it lay typically 13% above single crystals' measured values and 50% above polycrystals', and one in ten was off by a factor of 2. None of those was a metal or a magnet, or held hydrogen."}, "notes": ["The crystal is taken as perfectly ordered, and any mixing of its elements on one kind of site, as in a solid solution, would usually lower the conductivity, and greatly if their masses differ widely.", "The conductivity is a mean over directions, for the perfect lattice as it is at 0 K, whether or not that survives to this temperature.", "The force constants were fitted to the forces in 44 randomly displaced supercells, with Born charges found by perturbation theory with PBEsol+U, on the crystal as relaxed in that, with a U of 3.9 eV on Mn.", "The strongest bonds set the cubic forces' share, which says little of a loosely held atom.", "The carriers' medians are weighted by the heat that each mode carries, and that of the free path needn't be the product of the other two. These medians follow whichever modes still carry the heat, so more scattering can raise them.", "Branches are counted from the lowest at each wavevector.", "The phonons' mesh has 567 wavevectors, and a listed mode's share of the heat is that of all its equivalent wavevectors together. The modes nearest Γ also stand for the longer waves that the mesh misses, so their shares, and those of the lowest frequencies, depend on the mesh.", "Tunnelling between branches is in the conductivity, and is left out of the shares of the heat and of the medians.", "An element's sites are numbered in the order in which the structure lists them.", "The heat capacity and the diffusivity too are the vibrations' alone.", "Wavevectors q are in the reciprocal axes of the conventional cell.", "The values leave out spin–orbit coupling.", "The remaining notes are on the crystal's structure and ground state.", "In our tests on oxides, the gap in r²SCAN with a U missed measured ones by 0.5 eV on average, and was about as often too wide as too narrow.", "r²SCAN+U can choose the wrong magnetic order, or give one to a crystal that really has none."], "structure": {"cell": {"a": 5.736, "c": 7.024}, "sites": [["Ba", "1a", 0, 0, 0], ["Ba", "2d", "1/3", "2/3", 0.337], ["Mn", "1b", 0, 0, 0.5], ["Sn", "2d", "1/3", "2/3", 0.8272], ["O", "3e", 0.5, 0, 0], ["O", "6i", 0.1606, 0.8394, 0.6597]], "relaxed_in": "r²SCAN+U (U = 1.7 eV on Mn)", "starting_structure": "a calculated one from the Alexandria database"}, "values": {"conductivity_W_per_m_K": 6.8, "conductivity_by_axis_W_per_m_K": {"a": 6.8, "b": 6.8, "c": 6.8}, "isotopically_pure_conductivity_W_per_m_K": 6.9, "conductivity_in_100_nm_grains_W_per_m_K": 4.4, "conductivity_by_axis_within_one_100_nm_grain_W_per_m_K": {"a": 4.5, "b": 4.5, "c": 4.3}, "frequency_below_which_heat_is_carried_in_100_nm_grains_cm-1": {"50%": 88, "90%": 241}, "percent_of_heat_by_the_lowest_three_branches_in_100_nm_grains": 58, "lattice_thermal_diffusivity_mm2_per_s": 2.7, "isochoric_heat_capacity_MJ_per_m3_K": 2.56, "heat_carriers": {"median_free_path_nm": 49, "median_speed_km_per_s": 3.4, "median_lifetime_ps": 13, "percent_of_heat_capacity_that_carries_half_the_heat": 0.59}, "frequency_below_which_heat_is_carried_cm-1": {"50%": 63, "90%": 203}, "percent_of_heat_by_frequency_cm-1": {"0 to 50": 35, "50 to 100": 38, "100 to 150": 6, "150 to 200": 10, "200 to 250": 5, "250 to 300": 2, "over 300": 4}, "percent_of_heat_by_branch": {"1": 20, "2": 24, "3": 28, "4": 1, "5": 2, "6": 1, "7 to 45": 23}, "modes_that_carry_the_most_heat": [{"branch": 3, "at": "q = (1/9, 0, 0)", "equivalent_wavevectors": 6, "frequency_cm-1": 48, "speed_km_per_s": 6.2, "lifetime_ps": 36, "percent_of_heat": 8.8}, {"branch": 3, "at": "q = (0, 0, 1/7)", "equivalent_wavevectors": 2, "frequency_cm-1": 44, "speed_km_per_s": 6.4, "lifetime_ps": 52, "percent_of_heat": 4.4}, {"branch": 2, "at": "q = (1/9, 0, 0)", "equivalent_wavevectors": 6, "frequency_cm-1": 28, "speed_km_per_s": 3.7, "lifetime_ps": 49, "percent_of_heat": 4.3}, {"branch": 3, "at": "q = (1/9, 0, 1/7)", "equivalent_wavevectors": 6, "frequency_cm-1": 64, "speed_km_per_s": 6.0, "lifetime_ps": 20, "percent_of_heat": 3.9}, {"branch": 1, "at": "q = (1/9, 0, 0)", "equivalent_wavevectors": 6, "frequency_cm-1": 28, "speed_km_per_s": 3.6, "lifetime_ps": 43, "percent_of_heat": 3.5}, {"branch": 3, "at": "q = (0, 1/9, 1/7)", "equivalent_wavevectors": 6, "frequency_cm-1": 62, "speed_km_per_s": 5.7, "lifetime_ps": 18, "percent_of_heat": 3.2}, {"branch": 2, "at": "q = (0, 1/9, 1/7)", "equivalent_wavevectors": 6, "frequency_cm-1": 39, "speed_km_per_s": 3.7, "lifetime_ps": 37, "percent_of_heat": 2.7}, {"branch": 1, "at": "q = (0, 1/9, 1/7)", "equivalent_wavevectors": 6, "frequency_cm-1": 39, "speed_km_per_s": 3.7, "lifetime_ps": 34, "percent_of_heat": 2.5}], "heat_capacity_weighted_anharmonic_linewidth_percent_of_frequency": 2.1, "cubic_forces_at_classical_thermal_displacements_percent_of_harmonic": 16, "four_phonon_percent_of_heat_carrying_phonons_scattering": 6, "tunnelling_percent_of_conductivity": 7}, "ground_state": {"method": "r²SCAN+U", "program": "dft", "energy_above_hull_meV_per_atom": 49, "magnetic_order": "antiferromagnetic"}, "notes_on_the_results": {"notes": ["The forces are those of the antiferromagnetic state that was calculated, at 0 K. Its spins then have less symmetry than the crystal, so the fit averages the force constants over their domains, and misses the harmonic forces by 0.5%. Heat that the spins carry is left out, and so is their scattering of phonons. That scattering would lower the lattice's part, above all where the spins are disordered. In our test at 300 K, MnF₂, MnO and MnTe, and NiO and Fe₂O₃ with a U, came out at 0.7 to 1.4 times their measured conductivities, but Cr₂O₃ at 3.4 times.", "The conductivity would be 6% higher without four-phonon scattering, and unchanged in the relaxation-time approximation.", "Our own correction for the longest sound waves, which phono3py's mesh samples poorly, gives 15% of the conductivity.", "The grains' walls are taken to scatter every phonon. The conductivity in grains includes 0.50 W/(m K) of tunnelling, which was calculated again with the walls' scattering added to the modes' widths. The values by axis within one grain include tunnelling.", "Tunnelling isn't calculated again for the mean values without four-phonon scattering and with one isotope of each element, but is held at 0.50 W/(m K).", "By the fitted force constants, the lowest optical mode at Γ is 111 cm⁻¹, moving the atoms mostly along c, with 94% of its kinetic energy on Ba (77% on Ba1 and 17% on Ba2); and the lowest mode of the waves that double the cell, at A, is 75 cm⁻¹, moving the atoms mostly perpendicular to c, with 64% of its kinetic energy on Ba (38% on Ba1 and 26% on Ba2) and 27% on Sn. A mode can be low because its atoms are heavy, so these shares needn't show which atom is held most loosely.", "A separate calculation of its harmonic spectrum, by frozen waves, found no imaginary mode at its own wavevectors."]}, "run_times": {"this_property": ["Drawing of randomly displaced supercells: 2 s on 4 vCPUs (AMD EPYC).", "r²SCAN+U single point, 48 runs (spin-polarised): from 28 s (120 atoms, 3 k-points) to 4.3 min (150 atoms, 12 k-points) on 16 vCPUs (AMD EPYC), summing to 57 min.", "PBEsol+U single point (30 atoms, 24 k-points, spin-polarised): 25 s on 4 vCPUs (AMD EPYC).", "PBEsol+U single point, 2 runs (30 atoms, spin-polarised): 28 s (128 k-points) and 30 s (96 k-points) on 16 vCPUs (AMD EPYC).", "PBEsol+U relaxation (30 atoms, 48 k-points, spin-polarised, 5 steps): 19 s on 16 vCPUs (AMD EPYC).", "PBEsol+U single point with band energies, 3 runs (30 atoms, 96 k-points, spin-polarised): from 28 s (bands at 35 k-points) to 49 s (bands at 118 k-points) on 16 vCPUs (AMD EPYC), summing to 2.0 min.", "PBEsol+U DFPT permittivity and Born charges with their ground state (30 atoms, 72 k-points, further k-points of its own for the field's response, spin-polarised): 2.9 min on 16 vCPUs (AMD EPYC).", "phono3py and FourPhonon, phonon Boltzmann transport with three-phonon scattering and randomly sampled four-phonon processes, after a fit of force constants to given forces (15 atoms, 567 three-phonon q-points): 3.6 min on 16 vCPUs (Intel Xeon).", "Together these used 18 vCPU-hours."]}}